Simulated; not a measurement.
{"formula": "C12H11Fe2NO8S2", "space_group": "P-1", "property": "electric field gradients and quadrupole couplings", "method": {"name": "r²SCAN+rVV10", "program": "dft", "known_error": "In our tests on 74 crystals, 83 quadrupole couplings of various elements lay typically 10% from the measured ones, and within 25% four times in five, though small ones can be far off."}, "notes": ["The gradients are for atoms at rest. Vzz is the tensor's principal value of largest size. A coupling is the size of eQVzz/h, for the isotope's tabulated quadrupole moment Q (Stone, IAEA, INDC(NDS)-0833, 2021). A site's number counts its element's sites in the structure's order.", "Our tests had no ²H, and no ¹⁴N in a molecule. Where water or a CH₃, NH₃ or NH₄ group turns, a measured coupling is an average, and can be far smaller.", "The remaining notes are on the crystal's structure and ground state.", "In a crystal of molecules, the gap in r²SCAN+rVV10 was typically 35 to 45% narrower than by G₀W₀ in our tests."], "caution": "Some of these results are doubtful; see the notes after them.", "structure": {"cell": {"a": 7.348, "b": 11.269, "c": 11.708, "alpha": 117.9, "beta": 89.24, "gamma": 102.2}, "sites": [["N", "2i", 0.2343, 0.3303, 0.1796], ["H", "2i", 0.0375, 0.6355, 0.8171], ["H", "2i", 0.0437, 0.5531, 0.1284], ["H", "2i", 0.0451, 0.1622, 0.0401], ["H", "2i", 0.1157, 0.4064, 0.0106], ["H", "2i", 0.1314, 0.5024, 0.3026], ["H", "2i", 0.2739, 0.1365, 0.0489], ["H", "2i", 0.3358, 0.3312, 0.8481], ["H", "2i", 0.3624, 0.2545, 0.949], ["H", "2i", 0.4276, 0.1837, 0.7877], ["H", "2i", 0.4374, 0.4891, 0.3167], ["H", "2i", 0.5128, 0.3355, 0.2169], ["Fe", "2i", 0.0791, 0.2239, 0.4083], ["Fe", "2i", 0.3351, 0.1, 0.3183], ["C", "2i", 0.0746, 0.6779, 0.5963], ["C", "2i", 0.0786, 0.917, 0.5906], ["C", "2i", 0.1084, 0.4213, 0.2012], ["C", "2i", 0.1391, 0.31, 0.5779], ["C", "2i", 0.1382, 0.4855, 0.1124], ["C", "2i", 0.1673, 0.1866, 0.1056], ["C", "2i", 0.2263, 0.9303, 0.2873], ["C", "2i", 0.3829, 0.6347, 0.0767], ["C", "2i", 0.3957, 0.3768, 0.2666], ["C", "2i", 0.4221, 0.2791, 0.8752], ["C", "2i", 0.4663, 0.1403, 0.4625], ["C", "2i", 0.5079, 0.0711, 0.2091], ["O", "2i", 0.148, 0.822, 0.2674], ["O", "2i", 0.1773, 0.0115, 0.5919], ["O", "2i", 0.179, 0.6157, 0.5982], ["O", "2i", 0.1838, 0.3693, 0.6873], ["O", "2i", 0.2829, 0.6296, 0.9923], ["O", "2i", 0.3292, 0.5642, 0.1421], ["O", "2i", 0.3788, 0.9438, 0.8619], ["O", "2i", 0.4485, 0.8277, 0.4421], ["S", "2i", 0.0894, 0.0854, 0.195], ["S", "2i", 0.3731, 0.3297, 0.4011]], "relaxed_in": "r²SCAN+rVV10", "starting_structure": "a measured one from the Crystallography Open Database"}, "values": {"sites": {"N": {"Vzz_1e21_V_per_m2": -12.3, "asymmetry": 0.02, "Vzz_axis": "at 84° to its shortest bond (to C)", "isotope": "14N", "quadrupole_coupling_size_MHz": 6.09, "highest_NQR_line_MHz": 4.6}, "H1": {"Vzz_1e21_V_per_m2": 2.68, "asymmetry": 0.06, "isotope": "2H", "quadrupole_coupling_size_MHz": 0.185, "highest_NQR_line_MHz": 0.142}, "H2": {"Vzz_1e21_V_per_m2": 2.73, "asymmetry": 0.06, "isotope": "2H", "quadrupole_coupling_size_MHz": 0.189, "highest_NQR_line_MHz": 0.144}, "H3": {"Vzz_1e21_V_per_m2": 2.7, "asymmetry": 0.06, "isotope": "2H", "quadrupole_coupling_size_MHz": 0.187, "highest_NQR_line_MHz": 0.143}, "H4": {"Vzz_1e21_V_per_m2": 2.71, "asymmetry": 0.06, "isotope": "2H", "quadrupole_coupling_size_MHz": 0.188, "highest_NQR_line_MHz": 0.144}, "H5": {"Vzz_1e21_V_per_m2": 2.7, "asymmetry": 0.07, "isotope": "2H", "quadrupole_coupling_size_MHz": 0.186, "highest_NQR_line_MHz": 0.143}, "H6": {"Vzz_1e21_V_per_m2": 2.64, "asymmetry": 0.05, "isotope": "2H", "quadrupole_coupling_size_MHz": 0.183, "highest_NQR_line_MHz": 0.139}, "H7": {"Vzz_1e21_V_per_m2": 2.79, "asymmetry": 0.03, "isotope": "2H", "quadrupole_coupling_size_MHz": 0.193, "highest_NQR_line_MHz": 0.146}, "H8": {"Vzz_1e21_V_per_m2": 2.89, "asymmetry": 0.03, "isotope": "2H", "quadrupole_coupling_size_MHz": 0.2, "highest_NQR_line_MHz": 0.151}, "H9": {"Vzz_1e21_V_per_m2": 2.8, "asymmetry": 0.03, "isotope": "2H", "quadrupole_coupling_size_MHz": 0.193, "highest_NQR_line_MHz": 0.146}, "H10": {"Vzz_1e21_V_per_m2": 2.72, "asymmetry": 0.06, "isotope": "2H", "quadrupole_coupling_size_MHz": 0.188, "highest_NQR_line_MHz": 0.144}, "H11": {"Vzz_1e21_V_per_m2": 2.65, "asymmetry": 0.05, "isotope": "2H", "quadrupole_coupling_size_MHz": 0.183, "highest_NQR_line_MHz": 0.139}, "Fe1": {"Vzz_1e21_V_per_m2": -4.17, "asymmetry": 0.38}, "Fe2": {"Vzz_1e21_V_per_m2": -3.54, "asymmetry": 0.17}, "C1": {"Vzz_1e21_V_per_m2": -6.6, "asymmetry": 0.05}, "C2": {"Vzz_1e21_V_per_m2": -6.65, "asymmetry": 0.1}, "C3": {"Vzz_1e21_V_per_m2": 2.82, "asymmetry": 0.29}, "C4": {"Vzz_1e21_V_per_m2": -6.7, "asymmetry": 0.1}, "C5": {"Vzz_1e21_V_per_m2": 4.64, "asymmetry": 0.15}, "C6": {"Vzz_1e21_V_per_m2": -2.63, "asymmetry": 0.98}, "C7": {"Vzz_1e21_V_per_m2": -6.72, "asymmetry": 0.1}, "C8": {"Vzz_1e21_V_per_m2": -3.69, "asymmetry": 0.93}, "C9": {"Vzz_1e21_V_per_m2": -2.8, "asymmetry": 0.9}, "C10": {"Vzz_1e21_V_per_m2": 0.97, "asymmetry": 0.57}, "C11": {"Vzz_1e21_V_per_m2": -6.73, "asymmetry": 0.11}, "C12": {"Vzz_1e21_V_per_m2": -6.61, "asymmetry": 0.01}, "O1": {"Vzz_1e21_V_per_m2": -1.23, "asymmetry": 0.99, "isotope": "17O", "quadrupole_coupling_size_MHz": 0.76, "highest_NQR_line_MHz": 0.201}, "O2": {"Vzz_1e21_V_per_m2": 1.38, "asymmetry": 0.44, "isotope": "17O", "quadrupole_coupling_size_MHz": 0.855, "highest_NQR_line_MHz": 0.248}, "O3": {"Vzz_1e21_V_per_m2": -1.15, "asymmetry": 0.48, "isotope": "17O", "quadrupole_coupling_size_MHz": 0.711, "highest_NQR_line_MHz": 0.205}, "O4": {"Vzz_1e21_V_per_m2": -1.25, "asymmetry": 0.91, "isotope": "17O", "quadrupole_coupling_size_MHz": 0.775, "highest_NQR_line_MHz": 0.208}, "O5": {"Vzz_1e21_V_per_m2": -15.1, "asymmetry": 0.03, "isotope": "17O", "quadrupole_coupling_size_MHz": 9.35, "highest_NQR_line_MHz": 2.8}, "O6": {"Vzz_1e21_V_per_m2": 15.3, "asymmetry": 0.38, "isotope": "17O", "quadrupole_coupling_size_MHz": 9.46, "highest_NQR_line_MHz": 2.76}, "O7": {"Vzz_1e21_V_per_m2": -1.14, "asymmetry": 0.12, "isotope": "17O", "quadrupole_coupling_size_MHz": 0.705, "highest_NQR_line_MHz": 0.211}, "O8": {"Vzz_1e21_V_per_m2": 1.34, "asymmetry": 0.8, "isotope": "17O", "quadrupole_coupling_size_MHz": 0.828, "highest_NQR_line_MHz": 0.226}, "S1": {"Vzz_1e21_V_per_m2": 11.9, "asymmetry": 0.88, "isotope": "33S", "quadrupole_coupling_size_MHz": 19.9, "highest_NQR_line_MHz": 11.2}, "S2": {"Vzz_1e21_V_per_m2": -12.0, "asymmetry": 0.99, "isotope": "33S", "quadrupole_coupling_size_MHz": 20.1, "highest_NQR_line_MHz": 11.5}}}, "ground_state": {"method": "r²SCAN+rVV10", "program": "dft", "energy_above_hull_meV_per_atom": 276, "magnetic_order": "none"}, "notes_on_the_results": {"notes": ["By Löwdin's projections, N's p orbital along the axis of Vzz holds 1.69 electrons, and the two across it 1.14 each on average. These counts move charge from anions to cations, so they compare only between sites with like neighbours, and to about 0.03 electron. In our tests such counts followed large changes of a gradient, but not always those of about 10%.", "Where the asymmetry is near 1, Vzz's sign and axis say little.", "The remaining notes are on the crystal's structure and ground state.", "Its volume ends 5% smaller than in the measured structure from which it began. The calculation leaves out thermal and zero-point expansion."]}, "run_times": {"this_property": ["r²SCAN+rVV10 single point with electric field gradients (72 atoms, 60 k-points): 57 s on 16 vCPUs (Intel Xeon).", "r²SCAN+rVV10 single point (72 atoms, 60 k-points): 2.6 min on 16 vCPUs (Intel Xeon).", "Together these used 57 vCPU-minutes."]}}